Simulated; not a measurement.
{"formula": "CaLa3Ir8", "space_group": "R3m", "property": "optical response and colour of a metal", "method": {"name": "r²SCAN", "program": "dft", "known_error": "In our tests on 21 metals, its reflectance near 633 nm missed the measured one by 4 percentage points in the median, but by 19 to 28 in copper, TiN and AuAl₂, and in an earlier test by 38 in VN."}, "notes": ["The spectrum is that of independent particles, without local fields or spin–orbit coupling. The free electrons' damping isn't calculated, but taken as 0.1 eV. The transitions between bands are smeared by 0.1 eV, and their lifetimes, which would smooth peaks and dips, are left out.", "A reflectance is a flat surface's at normal incidence, and the colour is that of its mirror reflection in daylight. They and ε are means over polarisations. The film is free-standing and has that mean ε, and the sunlight is AM1.5G. The sphere is far smaller than the wavelength, and a value for a range is a mean over photon energy.", "r²SCAN misplaces the f levels of La, so the transitions from or to them are unreliable.", "The lowest plasmon is taken as the first energy at which ε₁ rises through zero with an ε₂ under 2, or under 5 if that zero is sharp. The strongest peak of energy loss can lie far higher. Over 8 eV ε₁ often grazes zero, so the plasmon can be many eV wide, and another zero could have counted. Its energy hasn't been tested against measurement."], "values": {"unscreened_plasma_energy_of_free_electrons_eV": 2.64, "least_unscreened_plasma_energy_over_polarisations_eV": 2.51, "polarisation_of_plasmon_and_onset": "none, as they are those of the mean ε", "lowest_plasmon_eV": 12.68, "interband_onset_eV": null, "reflectance_percent": {"450 nm": 57, "550 nm": 68, "633 nm": 69, "650 nm": 69}, "permittivity_at_633_nm": {"ε1": -13, "ε2": 36}, "interband_ε2": {"0.5 eV": 71, "0.75 eV": 66, "1 eV": 55, "1.25 eV": 61, "1.5 eV": 58, "2 eV": 34, "3 eV": 14, "5 eV": 8.7}, "plasmonic_quality_−ε1/ε2_at_633_nm": 0.37, "colour_CIELAB": {"L*": 86, "a*": 1, "b*": 9, "C*": 9}, "sunlight_absorbed_by_an_opaque_piece_percent": 34, "daylight_through_a_10_nm_film_percent": 18, "width_of_hyperbolic_range_eV": 0.0, "absorption_of_a_small_sphere_in_water_um2_per_um3": {"400 to 700 nm": 14, "700 to 1350 nm": 2.5}, "mean_interband_ε2_from_800_to_2500_nm": 62}, "structure": {"cell": {"a": 5.418, "c": 26.581}, "sites": [["Ca", "3a", 0, 0, 0], ["La", "3a", 0, 0, 0.1236], ["La", "3a", 0, 0, 0.5009], ["La", "3a", 0, 0, 0.6273], ["Ir", "3a", 0, 0, 0.3131], ["Ir", "3a", 0, 0, 0.8129], ["Ir", "9b", 0.1665, 0.8335, 0.3956], ["Ir", "9b", 0.1663, 0.8337, 0.8969]], "relaxed_in": "r²SCAN", "starting_structure": "a calculated one from the Alexandria database"}, "ground_state": {"method": "r²SCAN", "program": "dft", "energy_above_hull_meV_per_atom": 5, "magnetic_order": "none"}, "notes_on_the_results": {"notes": ["The free electrons' plasma energy is 2.64 eV (2.7 across c and 2.5 along c). The mean ε₁ first rises through zero at 0.35 eV, but with an ε₂ of 99 that is too damped to count as a plasmon. The lowest zero that is sharp, or has little loss, is the plasmon at 12.68 eV.", "The mean ε₂ of the transitions between bands is already over 1 at 0.3 eV, the lowest energy that is looked at, so no onset is given. A clear window, in which it stays under 1 just above the plasmon, is looked for only where the plasmon lies under 5 eV.", "The absorption of a small sphere of it in water has no strong, clear peak between 0.5 and 5 eV, but rises to 61 μm² per μm³ by 5 eV. The sphere's plasmon needs ε₁ near −3.5 and a small ε₂."]}, "run_times": {"this_property": ["r²SCAN single point with independent-particle optics (12 atoms, 256 k-points, 238 bands, k·p interpolation between the k-points): 4.0 min on 4 vCPUs (AMD EPYC)."]}}